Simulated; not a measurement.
{"formula": "CsSO3F", "space_group": "P2_1/c", "property": "Bader charges", "method": {"name": "r²SCAN, with Bader's analysis of the density", "program": "our DFT code", "known_error": "In our tests on over 100 crystals, our DFT code's and VASP's mean charges of an element differed by 0.01 e in the median, and by about 0.3 e at most, in perchlorates, where our DFT code's match a calculation with all the electrons."}, "notes": ["A Bader charge is not an oxidation state: in a salt it's usually smaller, and in an alloy it also counts how the atoms share the space.", "Our own script averages the atoms' charges, and gives any maximum of the density on a bond between two like atoms of a non-metal or metalloid to those atoms.", "The remaining notes are on the crystal's structure and ground state.", "The gap in r²SCAN is typically 20 to 30% too narrow, by our tests."], "caution": "The crystal's structure or ground state is in some doubt; see the notes after the results.", "structure": {"cell": {"a": 7.935, "b": 7.89, "c": 8.14, "beta": 118.2}, "sites": [["Cs", "4e", 0.2358, 0.1096, 0.2419], ["S", "4e", 0.2383, 0.5915, 0.2326], ["O", "4e", 0.0967, 0.7127, 0.1144], ["O", "4e", 0.1855, 0.0094, 0.8492], ["O", "4e", 0.336, 0.4997, 0.149], ["F", "4e", 0.4064, 0.7123, 0.3817]], "relaxed_in": "r²SCAN", "starting_structure": "a calculated one from the Materials Project"}, "values": {"mean_charges_e": {"Cs": 0.94, "S": 4.02, "O": -1.41, "F": -0.73}, "mean_basin_volumes_Å3": {"Cs": 35.6, "S": 3.9, "O": 18.5, "F": 16.3}}, "ground_state": {"method": "r²SCAN", "program": "our DFT code", "energy_above_hull_meV_per_atom": 0, "magnetic_order": "none"}, "notes_on_the_results": {"notes": ["The remaining notes are on the crystal's structure and ground state.", "The crystal's relaxation moved far from the starting structure."]}, "run_times": {"this_property": ["Our DFT code, r²SCAN single point with Bader charges (24 atoms, 90 k-points): 17 s on 16 vCPUs (AMD EPYC)."]}}